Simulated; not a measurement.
{"formula": "AsOF", "space_group": "Cc", "property": "piezoelectric response", "method": {"name": "r²SCAN+rVV10, from the Berry phases and stresses of strained cells, the Born charges and the vibrations at Γ, at 0 K, with the response to a field in r²SCAN", "program": "dft", "known_error": "In our tests of r²SCAN on three crystals like wurtzite, d₃₃ was 2 to 20% from the measured one, and a soft crystal's coefficients, or those whose electrons' and atoms' parts largely cancel, can be much further off."}, "notes": ["The coefficients are the independent ones of one domain, in Voigt's notation, with x along a and y in the plane of a and b. e is for a held strain, and d for a free crystal. Both change sign in the inverted crystal.", "The remaining notes are on the crystal's structure and ground state.", "The gap in r²SCAN+rVV10 is typically 20 to 30% too narrow, by our tests."], "caution": "The crystal's structure or ground state is in some doubt; see the notes after the results.", "structure": {"cell": {"a": 4.548, "b": 9.196, "c": 4.556, "beta": 94}, "sites": [["As", "4a", 0, 0.1186, 0], ["O", "4a", 0.0351, 0.0651, 0.374], ["F", "4a", 0.1078, 0.3839, 0.4615]], "relaxed_in": "r²SCAN+rVV10", "starting_structure": "a calculated one from the Alexandria database"}, "values": {"largest_longitudinal_e_C_per_m2": 0.83, "largest_longitudinal_d_pC_per_N": 36.7, "largest_shear_d_pC_per_N": null, "size_of_hydrostatic_d_pC_per_N": 14.8, "largest_longitudinal_g_mV_m_per_N": 500, "largest_thickness_coupling_k2_percent": 27.8, "largest_shear_thickness_coupling_k2_percent": 17.0, "largest_clamped_film_e31f_C_per_m2": 0.28, "largest_harvesting_figure_GPa": 1.7, "e_C_per_m2": {"e11": -0.83, "e12": 0.09, "e13": -0.18, "e15": 0.04, "e24": -0.09, "e26": 0.01, "e31": -0.01, "e32": -0.04, "e33": 0.59, "e35": -0.22}, "d_pC_per_N": null, "elastic_constants_GPa": {"C11": 46.3, "C12": 1.3, "C13": 1.8, "C22": 23.4, "C23": 12.1, "C33": 60.5, "C44": 11.1, "C55": 3.7, "C66": 3.6, "C15": 2.0, "C25": -0.7, "C35": -4.3, "C46": 0.1}}, "ground_state": {"method": "r²SCAN+rVV10", "program": "dft", "energy_above_hull_meV_per_atom": 0, "magnetic_order": "none"}, "notes_on_the_results": {"notes": ["The longitudinal e is largest in size along (x, y, z) = (−1.00, 0.00, 0.06), at +0.83 C/m². Of that, −0.49 comes from the electrons with the atoms held, and +1.32 from the atoms' shifts, which follow the vibration at 552 cm⁻¹ (78% F and 19% As, by kinetic energy).", "A plate's most nearly longitudinal thickness vibration has a coupling k² of up to 27.8%, with the plate's normal along (x, y, z) = (−0.83, 0.00, 0.56). Along it, the static permittivity with the cell held is 5.4, and the stiffness against stretching is 32 GPa. A shear thickness vibration's k² is up to 17.0%, with the normal along (x, y, z) = (0.68, 0.01, 0.73). Its motion is along (x, y, z) = (0.96, 0.00, −0.27), with an e of 0.51 C/m² in size and a stiffness at zero field of 25.0 GPa. The static permittivity along that normal is 5.6.", "In a film that its substrate holds in the plane, the transverse coefficient e₃₁,f, which is the charge on its faces for a stretch in the plane, is up to 0.28 C/m² in size, with the film's normal along (x, y, z) = (−0.24, 0.91, 0.33). With that normal, e₃₁,f is +0.28 C/m² for a stretch along (x, y, z) = (−0.37, −0.41, 0.84), against +0.04 for one across that. Of the +0.28, −0.12 comes from the electrons with the atoms held, and +0.40 from the atoms' shifts. The harvesting figure e₃₁,f²/ε is up to 1.7 GPa, with the normal along (x, y, z) = (−0.22, 0.92, 0.32), where e₃₁,f is 0.27 C/m² in size and the film's relative permittivity is 4.9.", "The strain coefficients d are too unsure to count one by one, since together they would change by more than a quarter with C₁₁, C₂₂, … C₆₆ each 1 GPa stiffer and the vibrations stiffer by their likely error. Most of that change comes from the elastic constants. So stiffened, the largest shear coefficient would be 38.3 pC/N. The largest longitudinal d is less sensitive, and is 36.7 pC/N in size, with the field along (x, y, z) = (−0.70, 0.00, 0.71). A plate's largest voltage coefficient g is less sensitive, and is 500 mV m/N in size, with the field along (x, y, z) = (−0.78, 0.00, 0.63). The hydrostatic coefficient, which is the polarisation that an equal pressure on all sides gives, is less sensitive, and is 14.8 pC/N in size.", "Those oversensitive figures came out as follows: the largest shear coefficient 54.5 pC/N.", "The remaining notes are on the crystal's structure and ground state.", "Learned potentials relaxed some other structures of this formula and put them higher, and DFT didn't calculate them, so one may still be lower."]}, "run_times": {"this_property": ["r²SCAN+rVV10 finite-difference Γ-point phonons with their ground state (6 atoms, 90 k-points): 27 s on 16 vCPUs (AMD EPYC).", "r²SCAN DFPT permittivity and Born charges with their ground state (6 atoms, 90 k-points, further k-points of its own for the field's response): 24 s on 4 vCPUs (AMD EPYC).", "r²SCAN+rVV10 single point with Berry-phase polarisation, 9 runs (6 atoms, 6×6×6 k-mesh): 10 to 15 s each on 4 vCPUs (AMD EPYC), summing to 1.8 min.", "Together these used 16 vCPU-minutes."]}}